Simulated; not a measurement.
{"formula": "AgCuS", "space_group": "Cmcm", "property": "point defect", "of": {"defect": "Cd on Ag's site"}, "method": {"name": "r²SCAN supercell at one k-point, searched from several starting structures in PBEsol, corrected for its size, and set against HSE06's band edges", "program": "VASP 6.6.1, with our DFT code for the band edges and the permittivity, and pydefect 0.10.1 for the correction"}, "notes": ["Aligned by the mean electrostatic potential, HSE06's valence-band top lies 0.65 eV below r²SCAN's, and its conduction-band bottom 0.04 eV below r²SCAN's, whose gap is 0.42 eV with the supercell's settings. Unless it is said below, a deep level stays put while those edges move, so its depth changes by that edge's shift.", "The remaining notes are on the crystal's structure and ground state.", "r²SCAN puts Cu's and Ag's filled d levels too high, so such a compound's gap is typically 0.6 to 1.1 eV too narrow, and can close."], "caution": "Some of these results are doubtful; see the notes after them.", "structure": {"cell": {"a": 3.93, "b": 6.767, "c": 8.273}, "sites": [["Ag", "4a", 0, 0, 0], ["Cu", "4c", 0, 0.4708, 0.25], ["S", "4c", 0, 0.8072, 0.25]], "relaxed_in": "r²SCAN", "starting_structure": "a measured one from the Crystallography Open Database"}, "values": {"host_band_gap_eV": 1.02, "stable_charges": [1, 0, -1], "transition_levels": [{"charges": "+1/0", "above_valence_band_eV": 0.74, "below_conduction_band_eV": 0.28}, {"charges": "0/-1", "above_valence_band_eV": 0.8, "below_conduction_band_eV": 0.23}], "formation_energy_with_fermi_level_at_valence_band_top_eV": {"+1": 1.06, "0": 1.8, "-1": 2.6}, "formation_energy_with_fermi_level_in_mid_gap_eV": 1.57, "growth_for_these_energies": {"favours_the_defect": "most", "chemical_potentials_from_elements_at_0_K_eV": {"Cd": -1.2, "Ag": 0.0}, "in_equilibrium_with": ["the phases into which the crystal would decompose, in its place", "elemental Ag", "solid Cu₃S₂ (structure by analogy)", "solid CuS from our own calculations", "solid CdS from the Materials Project"]}, "unpaired_electrons": {"+1": 0, "0": 1, "-1": 0}, "capture_of_a_carrier": {"charge_before": 0, "captures": "hole", "zero_phonon_line_eV": 0.74, "relaxation_energy_eV": 0.29, "mean_phonon_energy_meV": 18, "huang_rhys_factor": null, "classical_barrier_to_nonradiative_capture_eV": 0.18, "emission_peak_if_radiative_eV": 0.46, "emission_width_at_300_K_eV": 0.29}}, "ground_state": {"method": "r²SCAN", "program": "our DFT code", "energy_above_hull_meV_per_atom": 17, "magnetic_order": "none"}, "notes_on_the_results": {"notes": ["Charges from +1 to −1 were calculated, in a supercell of 48 atoms whose images lie 10.4 Å apart. There, at one mean-value k-point, away from Γ, VASP relaxed twelve defect structures with PBEsol, and then, with r²SCAN, the best at each charge that the defect held. A relaxation stops, often at its first step in the second functional, once it is predicted to gain under 4 meV more in the first or 8 meV in the second, and that gain is counted. One that runs out of steps may have up to 50 meV left. The size correction (after Kumagai and Oba) uses a static permittivity of 11.0 to 13.0 by axis, from our DFT code's perturbation theory with r²SCAN. That functional gives this crystal a direct gap of only 0.43 eV, so the permittivity is a rough one, from a coarse k-mesh that avoids the points of high symmetry.", "At a charge of +1, it has 4 S at 2.52 to 3.03 Å and 3 Cu at 2.83 to 2.89 Å, where Ag had 2 S at 2.45 Å and 4 Cu at 2.86 Å (of which 2 Cu are now 3.08 to 3.19 Å away), and lies 0.8 Å off the site. At a charge of 0, with one unpaired electron and 37% of the atoms' spin on one Cd and two S, it has 2 Cu at 2.64 Å, 2 S at 2.66 Å and 1 Ag at 3.04 Å, where Ag had 2 S at 2.45 Å and 4 Cu at 2.86 Å (of which 2 Cu are now 3.30 to 3.33 Å away), and lies 0.6 Å off the site. At a charge of −1, it has 4 Cu at 2.68 to 3.24 Å, 2 S at 2.89 to 2.92 Å and 1 Ag at 2.97 Å, where Ag had 2 S at 2.45 Å and 4 Cu at 2.86 Å, and lies 0.4 Å off the site.", "These energies put the crystal 17 meV per atom above its competing phases of other formulas, which is within the functional's error, so it is taken as level with them, which narrows the chemical potentials' range or fixes them.", "At a charge of 0 the defect can capture a hole from the valence-band top, which frees 0.74 eV. The atoms then move, by 15.2 amu^½ Å in mass-weighted distance, and give 0.29 eV to phonons, so the emission peaks at 0.46 eV. Of that relaxation, 0.04 eV is the correction for the cell's size, mostly for the ions' polarisation beyond it. The motion and its forces are only those within the cell. By the forces that set off that motion, the phonons' mean energy is 18 meV, and so the Huang–Rhys factor is 16. That makes the band 0.17 eV wide at half its height in the cold, and 0.29 eV at 300 K. The two states' parabolas cross 0.18 eV up, which is the classical barrier to capture without light. Any error in HSE06's gap passes into these energies. Stiff modes rule the phonons' mean energy, and far softer ones the atoms' motion, so that Huang–Rhys factor can't be trusted. In our tests in GaN, this method's emission peaks were 0.15 to 0.9 eV too low.", "At a charge of 0 and −1 at least one starting structure didn't settle, or rearranged the whole cell, and is left out.", "The depth of the level (0/−1) is nearly all the valence-band top's move to HSE06's and the size correction, so it may in truth be shallow. The charge 0 is stable by only 0.03 eV, which is within this method's error, so it may not be stable at all. Only the nearest neighbours are listed, so longer bonds may be left out.", "Another form of this crystal is 1 meV per atom lower, so this one may be unstable to a distortion that this supercell can't hold.", "The remaining notes are on the crystal's structure and ground state.", "The crystal's relaxation began in space group Cmc2_1 with 6 atoms in the primitive cell, and ended within 0.03 Å of the higher symmetry of space group Cmcm."], "on_the_method": {"known_error": "Twenty donors' levels were 0.15 eV from measured ones on average, but the seven deeper than 0.1 eV were 0.4 off and the worst 1.4; formation energies were 0.5 eV off for Schottky and Frenkel pairs, nearly all in halides, and a like calculation of neutral oxygen vacancies was 0.8 eV off."}}, "run_times": {"this_property": ["Our DFT code, r²SCAN single point, 2 runs (6 atoms): 13 s (108 k-points) and 27 s (384 k-points) on 4 vCPUs (Intel Xeon).", "Our DFT code, HSE06 single point with band energies (6 atoms, 144 k-points, bands at 4 k-points): 51 s on 16 vCPUs (Intel Xeon).", "Our DFT code, r²SCAN single point with band energies (6 atoms, 180 k-points, bands at 4 k-points): 16 s on 4 vCPUs (Intel Xeon).", "Our DFT code, r²SCAN DFPT permittivity and Born charges with their ground state (6 atoms, 108 k-points): 10 min on 4 vCPUs (Intel Xeon).", "Our DFT code, r²SCAN DFPT Γ-point phonons with their ground state (6 atoms, 108 k-points): 4.6 min on 16 vCPUs (Intel Xeon).", "pydefect, finite-size charge corrections, 12 runs: 2 to 3 s each on 4 vCPUs (AMD EPYC), summing to 28 s.", "Its runs, timed or not, include those on the perfect crystal, and any on an element, but not those behind its hull of competing phases."]}}